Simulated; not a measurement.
{"formula": "TiWO4", "space_group": "P2/m", "property": "infrared spectrum", "method": {"name": "r²SCAN+U (U = 1.4 eV on Ti and 3 eV on W), from the harmonic vibrations at Γ and the Born charges, with those charges from Berry phases, and with the electronic permittivity in PBEsol+U (U = 6.2 eV on W)", "program": "dft", "known_error": "In our tests of r²SCAN on 200 measured infrared and Raman lines of 41 crystals, half of the frequencies were within 1.6% and nine in ten within 7%, soft ones worst, but no intensity was compared with a measurement; none of those tests was on a magnet."}, "notes": ["By symmetry, the optical modes are 16Ag + 8Bg, seen in Raman spectra alone; and 9Au + 18Bu, seen in infrared spectra alone.", "Only a few kinds of bond are examined in naming a mode's motion, so it may also stretch others.", "The magnetic order has less symmetry than the atoms, and the modes are averaged over its domains, so any splitting that it causes is left out.", "The lines are at their harmonic, transverse frequencies. Stability away from Γ wasn't calculated. Intensities are areas, averaged over directions and for a mole of the formula as it's written. A relative one has the largest as 100, and is null where symmetry forbids the line. Brackets give the direction of the field that is absorbed. Only the main shares of the kinetic energy are given.", "The values leave out spin–orbit coupling.", "The remaining notes are on the crystal's structure and ground state.", "The gap in r²SCAN+U may be too narrow, but a U on Mo or W can also open a gap in a crystal that is really a metal.", "The magnetic orders were compared without spin–orbit coupling, which is strong on W, and can change which is lowest.", "r²SCAN+U can choose the wrong magnetic order, or give one to a crystal that really has none."], "caution": "Some of these results are doubtful; see the notes after them.", "structure": {"cell": {"a": 4.703, "b": 2.992, "c": 14.124, "beta": 90.36}, "sites": [["Ti", "1a", 0, 0, 0], ["Ti", "2n", 0.4983, 0.5, 0.1593], ["W", "1h", 0.5, 0.5, 0.5], ["W", "2m", -0.0026, 0, 0.3257], ["O", "2m", 0.2824, 0, 0.4298], ["O", "2m", 0.304, 0, 0.7746], ["O", "2m", 0.315, 0, 0.0956], ["O", "2n", 0.1849, 0.5, 0.9354], ["O", "2n", 0.2157, 0.5, 0.6033], ["O", "2n", 0.212, 0.5, 0.2569]], "relaxed_in": "r²SCAN+U (U = 1.4 eV on Ti and 3 eV on W)", "starting_structure": "a calculated one from the Materials Project"}, "values": {"infrared_active_lines": 27, "strongest_line_cm-1": 188, "its_intensity_km_per_mol": 2193, "total_intensity_km_per_mol": 10695, "highest_polar_longitudinal_frequency_cm-1": 791, "lines": [{"frequency_cm-1": 70, "symmetry": "Au (∥ b)", "relative_intensity": 12, "raman_active": false, "kinetic_energy": "Ti 78%, W 16%"}, {"frequency_cm-1": 80, "symmetry": "Bg", "relative_intensity": null, "raman_active": true, "kinetic_energy": "W 62%, Ti 26%"}, {"frequency_cm-1": 94, "symmetry": "Au (∥ b)", "relative_intensity": 0, "raman_active": false, "kinetic_energy": "Ti 76%, W 15%"}, {"frequency_cm-1": 111, "symmetry": "Bg", "relative_intensity": null, "raman_active": true, "kinetic_energy": "Ti 72%, W 24%"}, {"frequency_cm-1": 123, "symmetry": "Ag", "relative_intensity": null, "raman_active": true, "kinetic_energy": "W 67%, O 23%"}, {"frequency_cm-1": 131, "symmetry": "Au (∥ b)", "relative_intensity": 12, "raman_active": false, "kinetic_energy": "W 74%, Ti 18%"}, {"frequency_cm-1": 136, "symmetry": "Ag", "relative_intensity": null, "raman_active": true, "kinetic_energy": "O 61%, W 33%"}, {"frequency_cm-1": 139, "symmetry": "Bu (⊥ b)", "relative_intensity": 0, "raman_active": false, "kinetic_energy": "O 37%, Ti 32%, W 31%"}, {"frequency_cm-1": 153, "symmetry": "Ag", "relative_intensity": null, "raman_active": true, "kinetic_energy": "O 60%, W 34%"}, {"frequency_cm-1": 161, "symmetry": "Bu (⊥ b)", "relative_intensity": 1, "raman_active": false, "kinetic_energy": "O 44%, Ti 32%, W 24%"}, {"frequency_cm-1": 180, "symmetry": "Bu (⊥ b)", "relative_intensity": 2, "raman_active": false, "kinetic_energy": "O 67%, W 23%"}, {"frequency_cm-1": 187, "symmetry": "Ag", "relative_intensity": null, "raman_active": true, "kinetic_energy": "O 86%"}, {"frequency_cm-1": 188, "symmetry": "Au (∥ b)", "relative_intensity": 100, "raman_active": false, "kinetic_energy": "O 76%", "motion": "stretches Ti–O"}, {"frequency_cm-1": 228, "symmetry": "Bu (⊥ b)", "relative_intensity": 59, "raman_active": false, "kinetic_energy": "O 58%, Ti 22%, W 20%", "motion": "stretches Ti–O"}, {"frequency_cm-1": 239, "symmetry": "Bu (⊥ b)", "relative_intensity": 15, "raman_active": false, "kinetic_energy": "W 75%, O 20%"}, {"frequency_cm-1": 246, "symmetry": "Bu (⊥ b)", "relative_intensity": 16, "raman_active": false, "kinetic_energy": "W 58%, O 24%, Ti 18%"}, {"frequency_cm-1": 256, "symmetry": "Ag", "relative_intensity": null, "raman_active": true, "kinetic_energy": "O 74%, W 24%"}, {"frequency_cm-1": 266, "symmetry": "Bu (⊥ b)", "relative_intensity": 22, "raman_active": false, "kinetic_energy": "O 81%"}, {"frequency_cm-1": 267, "symmetry": "Bg", "relative_intensity": null, "raman_active": true, "kinetic_energy": "O 93%", "motion": "stretches Ti–O"}, {"frequency_cm-1": 270, "symmetry": "Bu (⊥ b)", "relative_intensity": 46, "raman_active": false, "kinetic_energy": "O 65%, Ti 24%"}, {"frequency_cm-1": 293, "symmetry": "Ag", "relative_intensity": null, "raman_active": true, "kinetic_energy": "Ti 42%, O 40%, W 18%"}, {"frequency_cm-1": 333, "symmetry": "Au (∥ b)", "relative_intensity": 0, "raman_active": false, "kinetic_energy": "O 98%", "motion": "stretches Ti–O"}, {"frequency_cm-1": 337, "symmetry": "Ag", "relative_intensity": null, "raman_active": true, "kinetic_energy": "Ti 74%, O 21%"}, {"frequency_cm-1": 344, "symmetry": "Bu (⊥ b)", "relative_intensity": 2, "raman_active": false, "kinetic_energy": "Ti 53%, O 43%"}, {"frequency_cm-1": 372, "symmetry": "Ag", "relative_intensity": null, "raman_active": true, "kinetic_energy": "O 81%, Ti 17%"}, {"frequency_cm-1": 374, "symmetry": "Bu (⊥ b)", "relative_intensity": 1, "raman_active": false, "kinetic_energy": "Ti 55%, O 42%"}, {"frequency_cm-1": 389, "symmetry": "Bu (⊥ b)", "relative_intensity": 4, "raman_active": false, "kinetic_energy": "O 96%"}, {"frequency_cm-1": 389, "symmetry": "Bg", "relative_intensity": null, "raman_active": true, "kinetic_energy": "O 100%", "motion": "stretches W–O"}, {"frequency_cm-1": 390, "symmetry": "Bu (⊥ b)", "relative_intensity": 18, "raman_active": false, "kinetic_energy": "O 58%, Ti 41%"}, {"frequency_cm-1": 392, "symmetry": "Au (∥ b)", "relative_intensity": 1, "raman_active": false, "kinetic_energy": "O 99%", "motion": "stretches W–O"}, {"frequency_cm-1": 396, "symmetry": "Ag", "relative_intensity": null, "raman_active": true, "kinetic_energy": "O 88%"}, {"frequency_cm-1": 422, "symmetry": "Ag", "relative_intensity": null, "raman_active": true, "kinetic_energy": "O 100%"}, {"frequency_cm-1": 423, "symmetry": "Bg", "relative_intensity": null, "raman_active": true, "kinetic_energy": "O 96%", "motion": "stretches W–O"}, {"frequency_cm-1": 443, "symmetry": "Bg", "relative_intensity": null, "raman_active": true, "kinetic_energy": "O 100%", "motion": "stretches Ti–O"}, {"frequency_cm-1": 448, "symmetry": "Au (∥ b)", "relative_intensity": 24, "raman_active": false, "kinetic_energy": "O 87%", "motion": "stretches W–O"}, {"frequency_cm-1": 449, "symmetry": "Bg", "relative_intensity": null, "raman_active": true, "kinetic_energy": "O 99%", "motion": "stretches Ti–O"}, {"frequency_cm-1": 453, "symmetry": "Au (∥ b)", "relative_intensity": 3, "raman_active": false, "kinetic_energy": "O 99%", "motion": "stretches Ti–O"}, {"frequency_cm-1": 471, "symmetry": "Bg", "relative_intensity": null, "raman_active": true, "kinetic_energy": "O 96%", "motion": "stretches W–O"}, {"frequency_cm-1": 495, "symmetry": "Bu (⊥ b)", "relative_intensity": 58, "raman_active": false, "kinetic_energy": "O 74%, Ti 26%", "motion": "stretches Ti–O"}, {"frequency_cm-1": 499, "symmetry": "Au (∥ b)", "relative_intensity": 0, "raman_active": false, "kinetic_energy": "O 96%", "motion": "stretches W–O"}, {"frequency_cm-1": 523, "symmetry": "Bu (⊥ b)", "relative_intensity": 38, "raman_active": false, "kinetic_energy": "O 70%, Ti 29%", "motion": "stretches Ti–O"}, {"frequency_cm-1": 546, "symmetry": "Ag", "relative_intensity": null, "raman_active": true, "kinetic_energy": "O 85%", "motion": "stretches Ti–O"}, {"frequency_cm-1": 596, "symmetry": "Bu (⊥ b)", "relative_intensity": 41, "raman_active": false, "kinetic_energy": "O 95%", "motion": "stretches W–O"}, {"frequency_cm-1": 601, "symmetry": "Ag", "relative_intensity": null, "raman_active": true, "kinetic_energy": "O 98%", "motion": "stretches Ti–O"}, {"frequency_cm-1": 641, "symmetry": "Bu (⊥ b)", "relative_intensity": 10, "raman_active": false, "kinetic_energy": "O 97%", "motion": "stretches W–O"}, {"frequency_cm-1": 672, "symmetry": "Ag", "relative_intensity": null, "raman_active": true, "kinetic_energy": "O 99%", "motion": "stretches W–O"}, {"frequency_cm-1": 754, "symmetry": "Ag", "relative_intensity": null, "raman_active": true, "kinetic_energy": "O 87%", "motion": "stretches Ti–O and W–O"}, {"frequency_cm-1": 779, "symmetry": "Bu (⊥ b)", "relative_intensity": 0, "raman_active": false, "kinetic_energy": "O 89%", "motion": "stretches W–O and Ti–O"}, {"frequency_cm-1": 782, "symmetry": "Bu (⊥ b)", "relative_intensity": 0, "raman_active": false, "kinetic_energy": "O 96%", "motion": "stretches W–O"}, {"frequency_cm-1": 785, "symmetry": "Ag", "relative_intensity": null, "raman_active": true, "kinetic_energy": "O 97%", "motion": "stretches W–O"}, {"frequency_cm-1": 792, "symmetry": "Ag", "relative_intensity": null, "raman_active": true, "kinetic_energy": "O 100%", "motion": "stretches W–O and Ti–O"}]}, "ground_state": {"method": "r²SCAN+U", "program": "dft", "energy_above_hull_meV_per_atom": 13, "magnetic_order": "antiferromagnetic"}, "notes_on_the_results": {"notes": ["HSE06 gave no electronic permittivity. The response to a field didn't converge with the k-points of our usual mesh, and no finer one was run. So PBEsol stood in for HSE06, with a U of 6.2 eV on W. In our tests PBEsol+U's value was 8 to 34% above HSE06's in seven magnets, and 81% in one with a narrow gap, so it doesn't compare well with another crystal's in HSE06.", "The Born charges, as means over directions and each element's atoms, are 6.56 for Ti, 5.00 for W and −2.89 for O. A line's dipole needn't follow from the mean Born charges, since their principal values run from 5.18 to 7.46 for Ti, from 3.67 to 6.80 for W and from −5.16 to −1.03 for O.", "The remaining notes are on the crystal's structure and ground state.", "In its magnetic order, a distortion shifts atoms by up to 0.01 Å, which is averaged out in the structure that is given.", "A U works against bonds between atoms of Mo or W, and favours moments in their place. In this crystal, atoms of Mo or W have moments, and their polyhedra share edges or faces. Not all such neighbours really bond. But if these do, their moments, their couplings and the gap may be false, and a form with shorter bonds may be more stable. An oxide may also seem much more stable than it is: of 36 with such moments, the U lowered the energy above the hull in 28, and by over 100 meV per atom in 11."]}, "run_times": {"this_property": ["r²SCAN+U finite-difference Γ-point phonons with their ground state (36 atoms, 72 k-points, spin-polarised): 3.7 h on 16 vCPUs (AMD EPYC).", "r²SCAN+U single point with Berry-phase polarisation, 55 runs (36 atoms, 147 k-points, spin-polarised): 9.7 to 31 min each on 16 vCPUs, summing to 14 h.", "HSE06 single point (36 atoms, 32 k-points, spin-polarised): 24 min on 16 vCPUs (AMD EPYC).", "HSE06 DFPT permittivity and Born charges with their ground state (36 atoms, 32 k-points, spin-polarised): 1.9 h on 32 vCPUs (AMD EPYC).", "PBEsol+U single point, 3 runs (36 atoms, spin-polarised): from 21 s (32 k-points) to 56 s (128 k-points) on 16 vCPUs (AMD EPYC), summing to 98 s.", "PBEsol+U search for the lowest filling of the orbitals (36 atoms, 9 k-points, spin-polarised, light settings): 3.5 min on 4 vCPUs (AMD EPYC).", "PBEsol+U single point with band energies, 2 runs (36 atoms, 128 k-points, spin-polarised): 48 s (bands at 14 k-points) and 95 s (bands at 133 k-points) on 16 vCPUs (AMD EPYC).", "PBEsol+U DFPT permittivity and Born charges with their ground state (36 atoms, 72 k-points, spin-polarised): 26 min on 32 vCPUs (AMD EPYC).", "Together these used 367 vCPU-hours."]}}